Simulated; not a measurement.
{"formula": "KIn4Br5", "space_group": "I4/m", "property": "electric field gradients and quadrupole couplings", "method": {"name": "r²SCAN+rVV10", "program": "dft", "known_error": "In our tests on 74 crystals, 83 quadrupole couplings of various elements lay typically 10% from the measured ones, and within 25% four times in five, though small ones can be far off."}, "notes": ["The gradients are for atoms at rest. Vzz is the tensor's principal value of largest size. A coupling is the size of eQVzz/h, for the isotope's tabulated quadrupole moment Q (Stone, IAEA, INDC(NDS)-0833, 2021). A site's number counts its element's sites in the structure's order.", "Spin–orbit coupling is left out, which can move the gradients at and beside In. In our tests it moved some heavy elements' by next to nothing, and Bi's in Bi₂Se₃ by over half.", "The remaining notes are on the crystal's structure and ground state.", "The gap of a halide in r²SCAN+rVV10 is typically 25 to 35% too narrow, by our tests."], "structure": {"cell": {"a": 10.375, "c": 6.529}, "sites": [["K", "2a", 0, 0, 0], ["In", "8h", 0.1984, 0.3992, 0], ["Br", "2b", 0, 0, 0.5], ["Br", "8h", 0.1062, 0.7095, 0]], "relaxed_in": "r²SCAN+rVV10", "starting_structure": "a calculated one from the Alexandria database"}, "values": {"sites": {"K": {"Vzz_1e21_V_per_m2": 0.33, "asymmetry": 0.0, "isotope": "39K", "quadrupole_coupling_size_MHz": 0.482, "highest_NQR_line_MHz": 0.241}, "In": {"Vzz_1e21_V_per_m2": 0.95, "asymmetry": 0.18, "isotope": "115In", "quadrupole_coupling_size_MHz": 17.6, "highest_NQR_line_MHz": 2.93}, "Br1": {"Vzz_1e21_V_per_m2": -7.09, "asymmetry": 0.0, "Vzz_axis": "along c (towards a neighbouring K)", "isotope": "79Br", "quadrupole_coupling_size_MHz": 52.9, "highest_NQR_line_MHz": 26.5}, "Br2": {"Vzz_1e21_V_per_m2": -4.95, "asymmetry": 0.14, "Vzz_axis": "at right angles to c (along its bonds to In and K)", "isotope": "79Br", "quadrupole_coupling_size_MHz": 36.9, "highest_NQR_line_MHz": 18.5}}}, "ground_state": {"method": "r²SCAN+rVV10", "program": "dft", "energy_above_hull_meV_per_atom": 61, "magnetic_order": "none"}, "notes_on_the_results": {"notes": ["By Löwdin's projections, Br1's p orbital along the axis of Vzz holds 1.91 electrons, and the two across it 1.78 each on average; Br2's p orbital along the axis of Vzz holds 1.86 electrons, and the two across it 1.78 each on average. These counts move charge from anions to cations, so they compare only between sites with like neighbours, and to about 0.03 electron. In our tests an imbalance of under 0.2 electron followed the gradient poorly."]}, "run_times": {"this_property": ["r²SCAN+rVV10 single point with electric field gradients (10 atoms, 108 k-points): 20 s on 4 vCPUs (AMD EPYC).", "r²SCAN+rVV10 single point (10 atoms, 108 k-points): 33 s on 4 vCPUs (Intel Xeon).", "Together these used 3.5 vCPU-minutes."]}}